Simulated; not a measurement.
{"formula": "AlGeBr5", "space_group": "Cc", "property": "band gap", "method": {"name": "HSE06, without phonons or spin–orbit coupling, but for the values that name the coupling", "program": "dft", "known_error": "In our tests on 31 oxides and halides of Zn, Cd, Ga, In, Ge, Sn or Sb, HSE06's gap was nearly always narrower than the measured one, by 0.55 eV on average."}, "notes": ["HSE06's band edges were sought on its k-mesh, at points where the ground state's bands lie at or near their edges, and where its own levels pointed to a narrower gap. So a place that symmetry doesn't fix is usually taken from those bands, and is only rough.", "Coordinates of k are in the reciprocal axes of the conventional cell."], "caution": "The crystal's structure or ground state is in some doubt; see the notes after the results.", "values": {"band_gap_eV": 3.62, "gap_type": "indirect, but nearly direct", "valence_top_at": "Γ", "conduction_bottom_at": "near k = (0.2, 0, 0.22)", "least_direct_gap_eV": 3.65, "least_direct_gap_at": "Γ", "band_gap_with_spin_orbit_eV": 3.58}, "structure": {"cell": {"a": 11.198, "b": 9.168, "c": 10.116, "beta": 116.74}, "sites": [["Al", "4a", 0, 0.1879, 0], ["Ge", "4a", 0.2522, 0.2087, 0.7304], ["Br", "4a", 0.0852, 0.3001, 0.5077], ["Br", "4a", 0.1273, 0.3124, 0.9101], ["Br", "4a", 0.1442, 0.0614, 0.2156], ["Br", "4a", 0.3382, 0.4479, 0.3204], ["Br", "4a", 0.4198, 0.1231, 0.5941]], "relaxed_in": "r²SCAN+rVV10", "starting_structure": "a calculated one from the Alexandria database"}, "ground_state": {"method": "r²SCAN+rVV10", "program": "dft", "energy_above_hull_meV_per_atom": 51, "band_gap_eV": 3.09, "magnetic_order": "none"}, "notes_on_the_results": {"notes": ["At their nearest, the two edges' k-points lie 0.24 Å⁻¹ apart.", "The gap with spin–orbit coupling is HSE06's, less the 0.04 eV that the coupling takes from the gap in r²SCAN on this structure.", "The remaining notes are on the crystal's structure and ground state.", "The crystal's relaxation moved far from the starting structure."]}, "run_times": {"this_property": ["HSE06 single point with band energies (14 atoms, 12 k-points, bands at 4 k-points): 18 s on 16 vCPUs (AMD EPYC).", "r²SCAN single point (14 atoms, 30 k-points): 27 s on 4 vCPUs (Intel Xeon).", "r²SCAN single point (14 atoms, 98 k-points): 12 s on 16 vCPUs (Intel Xeon).", "r²SCAN single point with band energies (14 atoms, 30 k-points, bands at 43 k-points): 17 s on 16 vCPUs (Intel Xeon).", "r²SCAN single point with band energies (14 atoms, 30 k-points, bands at 22 k-points): 53 s on 4 vCPUs (Intel Xeon).", "r²SCAN+SOC single point with band energies (14 atoms, 30 k-points, with a search for the band edges over many further k-points): 2.0 min on 16 vCPUs (Intel Xeon).", "Together these used 50 vCPU-minutes.", "Of these, the runs added for a study of the band edges with spin–orbit coupling (methods run: r²SCAN, r²SCAN+SOC) used 45 vCPU-minutes.", "A calculation may also rest on runs that weren't added for it."]}}